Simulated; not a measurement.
{"formula": "RbMg2TlBi2", "space_group": "P4mm", "property": "band gap", "method": {"name": "HSE06, without phonons or spin–orbit coupling, but for the values that name the coupling", "program": "dft", "known_error": "In our tests on 56 compounds of Tl, Pb or Bi, HSE06 without spin–orbit coupling missed the measured gap by 0.5 eV on average, and was usually too wide."}, "notes": ["HSE06's band edges were sought on its k-mesh, at points where the ground state's bands lie at or near their edges, and where its own levels pointed to a narrower gap. So a place that symmetry doesn't fix is usually taken from those bands, and is only rough.", "The change that spin–orbit coupling makes to the gap is from HSE06 made self-consistent with it.", "In our tests on 16 gaps under 4 eV, HSE06 with the coupling was 0.2 eV narrower than measured on average, and it can be 1 eV narrower in an ionic crystal.", "Coordinates of k are in the reciprocal axes of the conventional cell."], "caution": "Some of these results are doubtful; see the notes after them.", "values": {"band_gap_eV": 0.67, "gap_type": "indirect", "valence_top_at": "near k = (0.12, 0.12, 0.5)", "conduction_bottom_at": "near k = (0.47, 0.31, 0.5)", "least_direct_gap_eV": 1.15, "least_direct_gap_at": "near k = (0.17, 0.04, 0.5)", "band_gap_with_spin_orbit_eV": 0.0}, "structure": {"cell": {"a": 4.808, "c": 8.63}, "sites": [["Rb", "1a", 0, 0, 0], ["Mg", "2c", 0.5, 0, 0.3724], ["Tl", "1b", 0.5, 0.5, 0.7039], ["Bi", "1a", 0, 0, 0.5808], ["Bi", "1b", 0.5, 0.5, 0.1739]], "relaxed_in": "r²SCAN+rVV10", "starting_structure": "a calculated one from the Open Quantum Materials Database"}, "ground_state": {"method": "r²SCAN+rVV10", "program": "dft", "energy_above_hull_meV_per_atom": 12, "band_gap_eV": 0.53, "band_gap_with_spin_orbit_eV": 0.0, "magnetic_order": "none"}, "notes_on_the_results": {"notes": ["With the coupling, any gap is under 0.05 eV.", "The remaining notes are on the crystal's structure and ground state.", "Spin–orbit coupling takes the ground state's density of states at the Fermi level from 0.00 to 0.06 per eV per atom."]}, "run_times": {"this_property": ["HSE06 single point with band energies (6 atoms, 72 k-points, bands at 9 k-points): 24 s on 16 vCPUs (AMD EPYC).", "HSE06+SOC single point with band energies (6 atoms, 72 k-points, bands at 3 k-points): 2.5 min on 16 vCPUs (AMD EPYC).", "Together these used 47 vCPU-minutes."]}}